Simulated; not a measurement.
{"formula": "YGaS3", "space_group": "Ama2", "property": "one free layer's structure and bands, and the energy to peel it off the crystal", "method": {"name": "r²SCAN+rVV10, with HSE06 for the gap that is marked so", "program": "dft", "known_error": "In our tests its exfoliation energies lay within the wide scatter of measurements for three crystals and 35% under the one measurement for a fourth, the gaps of 11 monolayers were on average a fifth narrower than tunnelling spectra give on a substrate (which itself narrows them), and the ionisation energies of three dichalcogenides were within 0.15 eV of the usual values on a substrate, so that with the narrow gaps their affinities came out 0.4 to 0.6 eV too large, while wide-gap BN's ionisation energy was 1.5 eV too small. Those tests were all without HSE06."}, "notes": ["The layer's values leave out spin–orbit coupling.", "The shortest contact between the crystal's layers is S–S.", "The layer was relaxed with about 14 Å of vacuum between its images, keeping its symmetry, and wasn't tested for distortions or unstable vibrations. Its cell is converged to about 0.3% by its stress, with any steps made between relaxations in fixed cells.", "The space group and the ground state are the bulk crystal's, as are the sizes of the errors in the later notes, though their warnings about the method hold for the layer too.", "The remaining notes are on the crystal's structure and ground state.", "The gap in r²SCAN+rVV10 is typically 20 to 30% too narrow, by our tests."], "caution": "Some of these results are doubtful; see the notes after them.", "structure": {"free_layer": {"layer_group_in_its_standard_setting": "pm2_1n", "cell": {"a": 3.844, "b": 6.348, "gamma": 90.0}, "columns": ["element", "x", "y", "height_Å"], "atoms": [["Y", 0.5, 0.5342, -1.659], ["Y", 0.0, 0.0342, 1.659], ["Ga", 0.0, 0.9667, -2.781], ["Ga", 0.5, 0.4667, 2.781], ["S", 0.5, 0.8245, -3.732], ["S", 0.0, 0.3172, -2.866], ["S", 0.0, 0.8044, -0.678], ["S", 0.5, 0.3044, 0.678], ["S", 0.5, 0.8172, 2.866], ["S", 0.0, 0.3245, 3.732]], "relaxed_in": "r²SCAN+rVV10"}, "bulk_crystal": {"cell": {"a": 3.861, "b": 20.722, "c": 6.328}, "sites": [["Y", "4b", 0.25, 0.1698, 0], ["Ga", "4b", 0.25, 0.3834, 0.0646], ["S", "4b", 0.25, 0.0713, 0.7063], ["S", "4b", 0.25, 0.2822, 0.2301], ["S", "4b", 0.25, 0.39, 0.7133]], "relaxed_in": "r²SCAN+rVV10", "starting_structure": "a calculated one from the Alexandria database"}}, "values": {"exfoliation_energy_meV_per_Å2": 10.9, "exfoliation_energy_meV_per_atom": 27, "exfoliation_energy_from_a_better_stacking_meV_per_Å2": 15.0, "layer_band_gap_eV": 2.42, "layer_gap_is_direct": true, "layer_valence_top_at": "Γ", "layer_conduction_bottom_at": "Γ", "layer_band_gap_hse06_eV": 3.04, "layer_ionisation_energy_eV": 7.18, "layer_electron_affinity_eV": 4.76, "layer_magnetic_order": "none", "layer_thickness_between_outermost_nuclei_Å": 7.46, "layer_strain_when_freed_percent": {"least": -0.4, "greatest": 0.3}, "layer_spacing_in_the_crystal_Å": 10.36, "shortest_contact_between_layers_Å": 3.53}, "ground_state": {"method": "r²SCAN+rVV10", "program": "dft", "energy_above_hull_meV_per_atom": 63, "magnetic_order": "none"}, "notes_on_the_results": {"notes": ["By an estimate from runs of rigid layers, the crystal would gain 4.1 meV/Å² by sliding its layers to another stacking.", "Where the edges lie is less sure than the gap, since other valleys may come close.", "In HSE06, by the DFT code, at the same positions and without spin–orbit coupling, the layer's gap is 3.04 eV, direct or nearly so. The crystal's gap in HSE06 is 2.84 eV."]}, "run_times": {"this_property": ["r²SCAN+rVV10 single point, 28 runs (10 atoms): from 12 s to 18 s (both of those: 72 k-points) on 4 vCPUs (AMD EPYC), summing to 7.4 min.", "r²SCAN+rVV10 relaxation in a fixed cell, 4 runs (10 atoms, 24 k-points, cell with vacuum): from 19 s (4 steps) to 24 s (5 steps) on 4 vCPUs (AMD EPYC), summing to 86 s.", "r²SCAN+rVV10 single point with band energies (10 atoms, 24 k-points, bands at 53 k-points, cell with vacuum): 17 s on 16 vCPUs (AMD EPYC).", "r²SCAN+rVV10 single point with band energies (10 atoms, 24 k-points, bands at 8 k-points, cell with vacuum): 18 s on 4 vCPUs (AMD EPYC).", "HSE06 single point with band energies, 2 runs (10 atoms): 18 s (36 k-points, bands at 1 k-point) and 26 s (18 k-points, bands at 3 k-points) on 16 vCPUs (AMD EPYC).", "Together these used 53 vCPU-minutes."]}}